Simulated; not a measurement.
{"formula": "BaMg8Ag4", "space_group": "I4/mmm", "property": "Bader charges", "method": {"name": "r²SCAN, with Bader's analysis of the density", "program": "our DFT code", "known_error": "In our tests on over 100 crystals, our DFT code's and VASP's mean charges of an element differed by 0.01 e in the median, and by about 0.3 e at most, in perchlorates, where our DFT code's match a calculation with all the electrons."}, "notes": ["Sites are numbered by element in the order of the structure's list, and are given only where an element's atoms differ by 0.05 e or more.", "A Bader charge is not an oxidation state: in a salt it's usually smaller, and in an alloy it also counts how the atoms share the space.", "Our own script averages the atoms' charges, and gives any maximum of the density on a bond between two like atoms of a non-metal or metalloid to those atoms.", "Electrons between the atoms, as in an electride, count as an atom's unless the density has a maximum there."], "structure": {"cell": {"a": 10.062, "c": 5.678}, "sites": [["Ba", "2a", 0, 0, 0], ["Mg", "8i", 0.3497, 0, 0], ["Mg", "8j", 0.2768, 0.5, 0], ["Ag", "8f", 0.25, 0.25, 0.25]], "relaxed_in": "r²SCAN", "starting_structure": "a calculated one from the Alexandria database"}, "values": {"mean_charges_e": {"Ba": 1.0, "Mg": 1.04, "Ag": -2.32}, "charges_of_unlike_sites_e": {"Mg1": 0.96, "Mg2": 1.12}, "mean_basin_volumes_Å3": {"Ba": 28.9, "Mg": 12.3, "Ag": 40.0}}, "ground_state": {"method": "r²SCAN", "program": "our DFT code", "energy_above_hull_meV_per_atom": 37, "magnetic_order": "none"}, "run_times": {"this_property": ["Our DFT code, r²SCAN single point with Bader charges (13 atoms, 320 k-points): 32 s on 4 vCPUs (AMD EPYC)."]}}